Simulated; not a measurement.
{"formula": "SrPd7Bi2P2", "space_group": "C2/m", "property": "relaxed structure and formation energy", "method": {"name": "r²SCAN", "program": "dft", "known_error": "On compounds other than oxides and halides in our tests, it missed measured formation enthalpies by 0.06 eV per atom and volumes by 1.6% on average. Its competing phases and elements may have used any of our builds. Put on one zero, their energies agreed within 0.13 meV per atom in nine of ten, but about one magnetic run in fifty ended in another state."}, "notes": ["A learned potential took the relaxation's first steps, and DFT finished it. No distortion of lower symmetry was looked for, except any that an order of spins or orbitals brings, so the crystal may be unstable against one.", "The values with spin–orbit coupling rest on a further run, with no atom moved. All the others leave it out. In our tests on four compounds of Pb, formation energies lay 0.12 eV per atom below measured enthalpies on average without the coupling, and 0.03 below with it.", "The hull is built from a list of measured and predicted phases of these elements, in the same method. Most of those were relaxed by a learned potential and then loosely by DFT, which in a few left the potential's cell as it was.", "In our tests the cohesive energies of 22 transition metals missed by 0.4 eV per atom on average, and a compound carries its elements' errors in proportion.", "Without spin–orbit coupling, which lowers free atoms of Tl, Pb, Bi and Po, the cohesive energy is too high.", "The states at the Fermi level are averaged over about 0.1 eV.", "A label such as Pd1 counts that element's sites, in the structure's order.", "Our list of phases has no other structure of this formula, so none was compared."], "values": {"formation_energy_eV_per_atom": -0.511, "energy_above_hull_meV_per_atom": 101, "cohesive_energy_eV_per_atom": 4.0, "band_gap_eV": 0.0, "states_at_fermi_level_per_eV_per_atom": 0.4, "unenhanced_sommerfeld_coefficient_mJ_per_K2_per_mol_of_atoms": 0.94, "density_g_per_cm3": 9.23, "volume_Å3_per_atom": 19.68, "magnetic_order": "none", "formation_energy_with_spin_orbit_eV_per_atom": -0.484, "band_gap_with_spin_orbit_eV": 0.0, "states_at_fermi_level_with_spin_orbit_per_eV_per_atom": 0.42, "dimensions_of_bonding": 3, "is_polar": false, "nearest_neighbours_Å": {"Pd–P": 2.28, "Pd–Bi": 2.82, "Sr–Pd": 3.02}, "neighbours": {"Sr": "8 Pd (2 at 3.02, 4 at 3.29 and 2 at 3.30 Å) and 2 P at 3.24 Å [4 more P at 3.79 Å]", "Pd1": "2 P at 2.28 Å (180° apart) and 4 Sr (2 at 3.02 and 2 at 3.30 Å)", "Pd2": "1 P at 2.50 Å, 5 Pd (2 at 2.79, 2 at 2.93 and 1 at 3.02 Å) and 4 Bi (1 at 2.82, 1 at 2.89 and 2 at 3.06 Å)", "Pd3": "2 P at 2.34 and 2.36 Å (144° apart), 4 Pd at 2.79 to 3.10 Å, 2 Bi at 2.83 and 3.08 Å and 1 Sr at 3.29 Å", "Bi": "8 Pd at 2.82 to 3.08 Å and 1 Bi at 3.30 Å", "P": "6 Pd at 2.28 to 2.50 Å and 1 Sr at 3.24 Å"}, "lowest_mixture_of_other_formulas": [{"formula": "SrPd6P2", "space_group": "Pa-3", "share_of_atoms": 0.375, "formation_energy_eV_per_atom": -0.739, "structure_is_by_analogy": true}, {"formula": "PdBi", "space_group": "P6_3/mmc", "share_of_atoms": 0.333, "formation_energy_eV_per_atom": -0.298, "structure_is_from": "the Materials Project"}, {"formula": "SrPd4P2", "space_group": "Pnma", "share_of_atoms": 0.292, "formation_energy_eV_per_atom": -0.808, "structure_is_by_analogy": true}], "energy_above_that_mixture_meV_per_atom": 101}, "structure": {"cell": {"a": 6.599, "b": 6.049, "c": 11.834, "beta": 90.43}, "sites": [["Sr", "2a", 0, 0, 0], ["Pd", "2b", 0, 0.5, 0], ["Pd", "4i", 0.3862, 0, 0.6102], ["Pd", "8j", 0.1148, 0.2435, 0.7604], ["Bi", "4i", 0.1763, 0, 0.4016], ["P", "4i", 0.3691, 0, 0.8209]], "relaxed_in": "r²SCAN", "before_relaxation": {"source": "a calculated one from the Alexandria database", "space_group": "C2/m", "cell": {"a": 6.628, "b": 6.087, "c": 11.952, "beta": 90.22}, "sites": [["Sr", "2a", 0, 0, 0], ["Pd", "2b", 0, 0.5, 0], ["Pd", "4i", 0.3854, 0, 0.6103], ["Pd", "8j", 0.1175, 0.2467, 0.7625], ["Bi", "4i", 0.1742, 0, 0.4025], ["P", "4i", 0.3681, 0, 0.8219]]}}, "notes_on_the_results": {"notes": ["The formation energy is relative to fcc Sr (ferromagnetic in r²SCAN, unlike the real metal; the moments lower that metal by about 8 meV per Sr atom), fcc Pd (ferromagnetic in r²SCAN, unlike the real metal; the moments lower that metal by about 10 meV per Pd atom), rhombohedral Bi and black P (measured enthalpies usually start from red P or else from white P, which lies higher).", "No lower state came from starting with parallel spins."]}, "run_times": {"relaxation_and_ground_state": ["The learned potential PET-MAD, first guess at the structure, which DFT may not use (12 atoms): 10 s on 4 vCPUs (AMD EPYC).", "r²SCAN single point, 2 runs (12 atoms): 42 s (144 k-points, light settings) and 51 s (48 k-points, spin-polarised) on 4 vCPUs (Intel Xeon).", "r²SCAN single point, 3 runs (12 atoms): from 10 s (144 k-points, spin-polarised, light settings) to 20 s (384 k-points) on 16 vCPUs (Intel Xeon), summing to 47 s.", "r²SCAN relaxation (12 atoms, 192 k-points, 5 steps): 24 s on 16 vCPUs (Intel Xeon).", "r²SCAN single point with band energies (12 atoms, 196 k-points, bands at 261 k-points): 26 s on 16 vCPUs (Intel Xeon).", "r²SCAN single point with density of states (12 atoms, 120 k-points, 960-point k-mesh for the density of states): 17 s on 16 vCPUs (AMD EPYC).", "r²SCAN+SOC single point with density of states (12 atoms, 120 k-points, 960-point k-mesh for the density of states): 2.5 min on 16 vCPUs (Intel Xeon).", "Together these used 76 vCPU-minutes."]}}